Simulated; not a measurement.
{"formula": "ScIn7", "space_group": "Fm-3m", "property": "optical response and colour of a metal", "method": {"name": "r²SCAN", "program": "dft", "known_error": "In our tests on 21 metals, its reflectance near 633 nm missed the measured one by 4 percentage points in the median, but by 19 to 28 in copper, TiN and AuAl₂, and in an earlier test by 38 in VN."}, "notes": ["The spectrum is that of independent particles, without local fields or spin–orbit coupling. The free electrons' damping isn't calculated, but taken as 0.1 eV. The transitions between bands are smeared by 0.1 eV, and their lifetimes, which would smooth peaks and dips, are left out.", "A reflectance is a flat surface's at normal incidence, and the colour is that of its mirror reflection in daylight. They and ε are means over polarisations. The film is free-standing and has that mean ε, and the sunlight is AM1.5G. The sphere is far smaller than the wavelength, and a value for a range is a mean over photon energy.", "The lowest plasmon is taken as the first energy at which ε₁ rises through zero with an ε₂ under 2, or under 5 if that zero is sharp. The strongest peak of energy loss can lie far higher. Over 8 eV ε₁ often grazes zero, so the plasmon can be many eV wide, and another zero could have counted. Its energy hasn't been tested against measurement."], "structure": {"cell": {"a": 9.237}, "sites": [["Sc", "4a", 0, 0, 0], ["In", "4b", 0.5, 0.5, 0.5], ["In", "24d", 0, 0.25, 0.25]], "relaxed_in": "r²SCAN", "starting_structure": "a calculated one from the Alexandria database"}, "values": {"unscreened_plasma_energy_of_free_electrons_eV": 6.58, "lowest_plasmon_eV": 11.5, "interband_onset_eV": null, "reflectance_percent": {"450 nm": 79, "550 nm": 78, "633 nm": 80, "650 nm": 80}, "permittivity_at_633_nm": {"ε1": -29, "ε2": 25}, "interband_ε2": {"0.5 eV": 202, "0.75 eV": 103, "1 eV": 63, "1.25 eV": 46, "1.5 eV": 35, "2 eV": 23, "3 eV": 10, "5 eV": 2.4}, "plasmonic_quality_−ε1/ε2_at_633_nm": 1.2, "colour_CIELAB": {"L*": 91, "a*": 1, "b*": 0, "C*": 1}, "sunlight_absorbed_by_an_opaque_piece_percent": 18, "daylight_through_a_10_nm_film_percent": 14, "absorption_of_a_small_sphere_in_water_um2_per_um3": {"400 to 700 nm": 7.4, "700 to 1350 nm": 1.7}, "mean_interband_ε2_from_800_to_2500_nm": 79}, "ground_state": {"method": "r²SCAN", "program": "dft", "energy_above_hull_meV_per_atom": 59, "magnetic_order": "none"}, "notes_on_the_results": {"notes": ["With the transitions between bands, the lowest plasmon lies at 11.50 eV, where the mean ε₁ rises through zero and ε₂, with the free electrons' part, is 0.09.", "The mean ε₂ of the transitions between bands is already over 1 at 0.3 eV, the lowest energy that is looked at, so no onset is given. A clear window, in which it stays under 1 just above the plasmon, is looked for only where the plasmon lies under 5 eV.", "The absorption of a small sphere of it in water has no strong, clear peak between 0.5 and 5 eV, but rises to 72 μm² per μm³ by 5 eV. The sphere's plasmon needs ε₁ near −3.5 and a small ε₂."]}, "run_times": {"this_property": ["r²SCAN single point with independent-particle optics (8 atoms, 7×7×7 k-mesh, 113 bands, k·p interpolation between the k-points): 33 s on 4 vCPUs (AMD EPYC)."]}}